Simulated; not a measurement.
{"material": "amorphous SiO₂/largely crystalline HfO₂ with an oxide layer of 75% Sr and 25% Mo", "family": "dipole layers between amorphous silica and largely crystalline hafnia", "design": {"dopant": "Sr", "codopant": "Mo", "share": 25}, "added_cations_1e14_per_cm2": {"Mo": 1.81, "Sr": 5.44}, "method": "Learned potentials made this structure. NEP89 quenched the two films, and PET-MAD relaxed them, and then, with every mass set to 25 u, melted the middle of the stack at 5000 K, held it at 3200 K for 4.5 ps, cooled it to 1400 K in 9 ps and then to 100 K, and relaxed it. r²SCAN at 500 eV (PAW, Γ point, dipole correction) then relaxed it for up to 12 steps, towards 0.12 eV/Å. Atoms tagged 0 stayed where the potentials put them, and those tagged 2 moved as one body. The undoped stacks' and crystalline oxides' values were calculated beforehand in the DFT code, with the same PAW files. A threshold shift is the vacuum step of a blank, which is the same stack with a layer of HfO₂, less this stack's.", "check_against_measurements": "This method missed its check: for six elements, differences between mean shifts were 0.32 V off, where 0.25 was allowed and predicting no change gives 0.44. That supports a large change's direction, and not its size. The other quantities are unchecked. No measured shift was compared for Mo. Measured with Sr alone, in other stacks: the most negative of five caps of unknown dose (Kirsch et al., Applied Physics Letters, 2008), whose shifts were 0.25 to 0.6 V in size (Sivasubramani et al., VLSI Symposium 2007).", "limits": "There is no silicon channel, gate metal or fixed charge, and the layer was put at the interface by hand. The potentials have no explicit long-range electrostatics. PET-MAD's energies favour large dipoles more than r²SCAN's do, so it probably exaggerates differences between layers. The slab's free faces can set its gap. The melt's height is fixed by an assumed volume for each oxide, which the added thickness mostly repeats.", "note": "This is one small glass. Its step scatters from glass to glass by 0.6 to 1.2 V, depending on the layer, so only the mean of many is a prediction. A state's shares are as the DFT code divides it among the atoms, and another division would give other shares.", "zero_of_the_shifts": "The blank only adds HfO₂ to HfO₂, which should shift nothing, yet its vacuum step lies 0.26 ± 0.05 V from that of the stack with no layer, for an unknown cause. So the zero of these shifts is unsure by about that much, and those from the blank were mostly more negative than the measured ones.", "threshold_shift_of_all_cells_V": {"mean": -0.851, "standard_error": 0.081, "cells": 127, "mean_from_the_stack_with_no_layer": -0.588}, "r2SCAN": {"vacuum_step_hafnia_less_silica_eV": -1.402, "slab_gap_eV": 2.329, "highest_filled_state_shares": {"O": 0.95, "Si": 0.0, "Hf": 0.04, "Mo": 0.0, "Sr": 0.01}, "lowest_empty_state_shares": {"O": 0.37, "Si": 0.0, "Hf": 0.05, "Mo": 0.58, "Sr": 0.01}, "threshold_shift_V": -0.288, "largest_force_left_eV_per_angstrom": 0.065, "dopants": {"Mo": {"effective_coordination_number": 4.2, "oxygen_bond_angstrom": 1.805, "share_of_its_oxygens_on_Si": 0.0, "share_of_its_oxygens_on_Hf": 0.67}, "Sr": {"effective_coordination_number": 5.04, "oxygen_bond_angstrom": 2.506, "share_of_its_oxygens_on_Si": 0.44, "share_of_its_oxygens_on_Hf": 0.44}}, "Si_O_Si_bridges": 45, "oxygens_on_one_Si": 6, "O_O_bonds": 0}, "structure_from_the_learned_potentials": {"cell_angstrom": [10.5, 10.5, 29.0], "elements": "O O O O O O O O O Si O O Si Si O Si Si Si O O O O O O O Si O O O O O Si O O O O O O O O O O Si Si Si O Si O O O Si O O O Si Si O O Si Si Si O Si O Si Si O O Si O Si Si O Hf O O O O O O O Hf Hf O O O Hf Hf O Hf O O O Hf Hf O Hf O O O Hf O O O O O O Hf O O O O Hf O O Hf O Hf Hf O O O O Hf O Hf O O O O O Hf O Hf Hf O Hf Hf O Hf O Hf O O O Mo O O O O O Sr Sr O O Sr Sr O O Sr O O Sr Mo", "tags": "10010001001010111010110111011000110111100011001000000010111011111011000022212112122111212112221111111212121121222111112212211211122222122122212211111111111111111111", "positions_angstrom": [[0.141, 9.621, 12.297], [7.977, 2.748, 6.729], [0.426, 9.484, 7.312], [2.622, 10.282, 12.36], [2.584, 2.646, 5.602], [4.185, 0.449, 6.063], [9.515, 9.741, 5.125], [1.652, 5.849, 9.748], [2.039, 4.202, 7.628], [7.746, 1.691, 7.925], [8.488, 0.263, 11.376], [6.371, 1.012, 7.468], [1.905, 1.344, 9.307], [0.568, 9.525, 5.685], [5.799, 6.137, 10.635], [5.285, 5.038, 9.547], [2.537, 1.259, 13.061], [9.56, 9.828, 8.099], [6.055, 0.212, 10.289], [1.297, 8.131, 5.188], [8.576, 6.316, 9.919], [3.313, 1.772, 9.979], [8.597, 4.931, 5.488], [5.403, 8.646, 15.529], [7.616, 2.102, 9.499], [1.859, 6.573, 11.227], [0.085, 3.268, 6.1], [7.032, 8.401, 9.57], [2.403, 8.69, 15.214], [8.351, 9.051, 7.344], [9.152, 0.88, 7.929], [5.559, 10.349, 6.721], [0.772, 2.432, 9.744], [9.915, 3.612, 11.769], [2.138, 6.81, 7.363], [1.38, 10.474, 9.978], [9.572, 8.964, 9.496], [7.041, 2.21, 12.094], [2.5, 1.4, 14.62], [9.245, 4.48, 8.072], [2.243, 1.184, 7.754], [7.773, 6.522, 7.439], [8.452, 7.963, 10.131], [1.492, 9.636, 11.364], [9.147, 3.828, 6.563], [1.614, 5.299, 5.305], [3.616, 2.94, 11.05], [8.038, 7.598, 5.102], [1.598, 0.23, 5.352], [6.657, 4.666, 8.699], [1.607, 3.85, 6.11], [4.051, 5.562, 8.622], [10.165, 6.702, 6.468], [6.602, 9.758, 5.581], [7.239, 1.227, 10.845], [1.216, 6.734, 6.028], [1.145, 1.876, 12.394], [8.63, 9.819, 13.91], [5.688, 9.294, 9.546], [2.69, 1.112, 6.185], [4.828, 7.197, 11.487], [1.797, 8.164, 10.882], [9.007, 9.57, 12.38], [4.644, 8.493, 10.492], [0.805, 3.071, 11.261], [8.066, 5.465, 8.619], [4.863, 3.761, 10.462], [8.548, 8.12, 11.751], [8.619, 6.443, 6.066], [5.19, 9.317, 7.953], [2.451, 5.576, 8.376], [8.099, 9.102, 5.732], [5.516, 3.881, 22.081], [4.046, 7.382, 23.468], [2.751, 2.134, 23.843], [9.455, 3.983, 17.901], [5.193, 9.131, 23.893], [4.554, 3.554, 18.79], [8.71, 6.678, 17.758], [8.046, 3.883, 21.89], [3.845, 2.164, 12.483], [6.633, 5.631, 22.371], [1.382, 2.134, 22.368], [9.43, 2.097, 20.076], [6.957, 0.186, 18.126], [2.137, 2.159, 20.094], [1.383, 9.133, 22.366], [8.389, 4.903, 16.259], [10.444, 2.131, 23.895], [2.803, 0.272, 19.83], [6.871, 5.525, 20.128], [2.752, 9.136, 23.84], [2.75, 5.637, 23.842], [4.046, 0.381, 23.471], [5.962, 6.317, 14.517], [4.406, 0.642, 18.699], [8.459, 3.766, 19.712], [10.358, 5.578, 16.102], [1.807, 10.437, 18.0], [5.528, 7.496, 12.894], [2.681, 7.459, 19.716], [2.796, 7.383, 21.883], [1.471, 9.226, 20.203], [5.191, 5.63, 23.893], [3.755, 8.267, 17.806], [8.001, 5.634, 23.847], [6.936, 9.205, 20.294], [5.527, 9.276, 18.88], [0.266, 3.884, 22.081], [1.781, 4.225, 18.04], [0.267, 7.384, 22.08], [10.445, 9.133, 23.893], [9.297, 7.383, 23.473], [3.991, 5.96, 19.3], [6.875, 2.013, 20.148], [2.829, 4.097, 19.7], [6.342, 7.49, 18.437], [8.179, 7.193, 19.621], [4.045, 3.88, 23.471], [8.046, 0.383, 21.889], [1.123, 7.501, 18.34], [8.002, 2.135, 23.848], [8.048, 7.382, 21.889], [5.845, 2.054, 18.149], [6.271, 5.538, 16.47], [6.634, 2.133, 22.373], [9.382, 8.903, 19.468], [5.915, 4.753, 13.502], [4.051, 9.04, 20.191], [2.796, 0.383, 21.884], [5.518, 0.383, 22.081], [9.299, 0.381, 23.472], [0.268, 0.383, 22.077], [1.381, 5.634, 22.367], [0.201, 5.559, 18.12], [5.193, 2.132, 23.898], [6.634, 9.132, 22.37], [8.331, 0.471, 19.775], [5.52, 7.382, 22.08], [9.296, 3.882, 23.475], [8.002, 9.135, 23.846], [5.738, 5.386, 18.422], [2.794, 3.883, 21.887], [10.443, 5.633, 23.896], [2.274, 3.837, 11.278], [0.271, 9.415, 18.166], [10.336, 8.891, 16.559], [3.438, 6.4, 11.662], [5.084, 2.117, 16.398], [9.472, 5.596, 19.925], [8.208, 3.464, 14.943], [5.758, 2.538, 14.174], [0.305, 7.231, 14.402], [1.638, 5.707, 20.259], [9.743, 0.383, 18.167], [7.908, 4.844, 12.105], [9.371, 1.904, 13.56], [7.97, 6.515, 14.742], [3.902, 6.359, 15.484], [7.902, 8.702, 16.089], [7.057, 3.752, 18.117], [0.835, 6.22, 12.373], [2.64, 2.12, 16.798], [3.792, 8.039, 15.999]]}, "structure_after_r2SCAN": {"cell_angstrom": [10.5, 10.5, 29.0], "elements": "O O O O O O O O O Si O O Si Si O Si Si Si O O O O O O O Si O O O O O Si O O O O O O O O O O Si Si Si O Si O O O Si O O O Si Si O O Si Si Si O Si O Si Si O O Si O Si Si O Hf O O O O O O O Hf Hf O O O Hf Hf O Hf O O O Hf Hf O Hf O O O Hf O O O O O O Hf O O O O Hf O O Hf O Hf Hf O O O O Hf O Hf O O O O O Hf O Hf Hf O Hf Hf O Hf O Hf O O O Mo O O O O O Sr Sr O O Sr Sr O O Sr O O Sr Mo", "tags": "10010001001010111010110111011000110111100011001000000010111011111011000022212112122111212112221111111212121121222111112212211211122222122122212211111111111111111111", "positions_angstrom": [[0.142, 9.62, 12.265], [7.977, 2.748, 6.729], [0.426, 9.484, 7.312], [2.615, 10.307, 12.267], [2.584, 2.646, 5.602], [4.185, 0.449, 6.063], [9.515, 9.741, 5.125], [1.62, 5.856, 9.727], [2.039, 4.202, 7.628], [7.746, 1.691, 7.925], [8.519, 0.218, 11.194], [6.371, 1.012, 7.468], [1.885, 1.373, 9.28], [0.568, 9.525, 5.685], [5.702, 6.235, 10.585], [5.295, 5.059, 9.558], [2.457, 1.28, 12.97], [9.56, 9.828, 8.099], [6.008, 0.218, 10.264], [1.297, 8.131, 5.188], [8.577, 6.344, 9.902], [3.285, 1.782, 9.98], [8.597, 4.931, 5.488], [5.526, 9.089, 15.477], [7.592, 2.104, 9.485], [1.794, 6.618, 11.173], [0.085, 3.268, 6.1], [6.996, 8.425, 9.592], [2.557, 9.016, 14.96], [8.351, 9.051, 7.344], [9.152, 0.88, 7.929], [5.559, 10.349, 6.721], [0.773, 2.504, 9.615], [9.93, 3.665, 11.638], [2.138, 6.81, 7.363], [1.303, 10.52, 9.929], [9.579, 8.93, 9.469], [7.052, 2.043, 12.115], [2.221, 1.416, 14.507], [9.245, 4.48, 8.072], [2.243, 1.184, 7.754], [7.773, 6.522, 7.439], [8.425, 7.982, 10.099], [1.466, 9.67, 11.293], [9.147, 3.828, 6.563], [1.614, 5.299, 5.305], [3.597, 2.966, 11.026], [8.038, 7.598, 5.102], [1.598, 0.23, 5.352], [6.657, 4.666, 8.699], [1.607, 3.85, 6.11], [4.051, 5.562, 8.622], [10.165, 6.702, 6.468], [6.602, 9.758, 5.581], [7.226, 1.188, 10.798], [1.216, 6.734, 6.028], [1.11, 1.861, 12.196], [8.605, 9.967, 13.786], [5.645, 9.308, 9.533], [2.69, 1.112, 6.185], [4.738, 7.282, 11.42], [1.74, 8.196, 10.799], [9.006, 9.615, 12.293], [4.521, 8.54, 10.397], [0.804, 3.108, 11.132], [8.066, 5.465, 8.619], [4.858, 3.784, 10.478], [8.551, 8.129, 11.728], [8.619, 6.443, 6.066], [5.19, 9.317, 7.953], [2.451, 5.576, 8.376], [8.099, 9.102, 5.732], [5.575, 4.059, 21.75], [4.106, 7.56, 23.137], [2.81, 2.313, 23.512], [9.559, 4.177, 17.63], [5.252, 9.309, 23.563], [4.638, 3.736, 18.45], [8.784, 6.867, 17.495], [8.105, 4.061, 21.56], [3.779, 2.22, 12.485], [6.692, 5.809, 22.041], [1.441, 2.312, 22.037], [9.49, 2.267, 19.738], [7.037, 0.374, 17.799], [2.236, 2.339, 19.755], [1.442, 9.311, 22.035], [8.509, 5.14, 16.046], [10.503, 2.309, 23.564], [2.896, 0.453, 19.503], [6.925, 5.695, 19.816], [2.811, 9.314, 23.51], [2.809, 5.816, 23.511], [4.105, 0.559, 23.14], [6.12, 6.557, 14.272], [4.485, 0.833, 18.358], [8.519, 3.944, 19.41], [10.489, 5.82, 15.878], [1.878, 10.634, 17.701], [5.419, 7.758, 12.792], [2.765, 7.639, 19.402], [2.855, 7.561, 21.553], [1.546, 9.411, 19.879], [5.25, 5.809, 23.563], [3.788, 8.418, 17.544], [8.06, 5.812, 23.516], [6.988, 9.389, 19.956], [5.594, 9.454, 18.53], [0.325, 4.062, 21.751], [1.884, 4.411, 17.736], [0.326, 7.562, 21.75], [10.504, 9.311, 23.563], [9.356, 7.561, 23.143], [4.068, 6.129, 19.017], [6.938, 2.2, 19.819], [2.93, 4.28, 19.386], [6.403, 7.656, 18.127], [8.233, 7.381, 19.33], [4.104, 4.059, 23.141], [8.106, 0.561, 21.558], [1.194, 7.687, 18.052], [8.062, 2.313, 23.518], [8.107, 7.56, 21.558], [5.933, 2.236, 17.807], [6.347, 5.687, 16.165], [6.693, 2.311, 22.043], [9.456, 9.088, 19.191], [6.253, 5.094, 13.162], [4.136, 9.234, 19.871], [2.855, 0.562, 21.554], [5.577, 0.561, 21.751], [9.358, 0.56, 23.141], [0.327, 0.561, 21.747], [1.441, 5.813, 22.037], [0.315, 5.739, 17.893], [5.252, 2.31, 23.567], [6.693, 9.311, 22.04], [8.397, 0.639, 19.446], [5.579, 7.56, 21.75], [9.355, 4.06, 23.144], [8.061, 9.314, 23.516], [5.802, 5.56, 18.114], [2.853, 4.061, 21.556], [10.503, 5.811, 23.565], [2.262, 3.881, 11.223], [0.359, 9.598, 17.89], [10.462, 9.066, 16.275], [3.348, 6.484, 11.7], [5.151, 2.31, 16.069], [9.532, 5.785, 19.657], [8.401, 3.791, 14.646], [5.852, 2.93, 13.894], [0.591, 7.536, 14.337], [1.698, 5.88, 19.921], [9.781, 0.535, 17.824], [8.694, 5.483, 12.396], [9.328, 1.989, 13.385], [8.112, 6.822, 14.558], [4.062, 6.68, 15.174], [8.018, 8.973, 15.935], [7.152, 3.94, 17.79], [0.696, 6.3, 12.28], [2.712, 2.308, 16.542], [3.938, 8.344, 15.736]]}, "run_times": ["melt and quench of 2 cells with the learned potential PET-MAD, 64 runs (164 atoms): 2,013 to 4,847 s each on 4 vCPUs (AMD EPYC, Intel Xeon).", "r²SCAN relaxation, 128 runs (164 atoms): 104 to 1,006 s each on 16 vCPUs (AMD EPYC, Intel Xeon).", "HSE06 single point, 4 runs (164 atoms): 482 to 941 s each on 16 vCPUs (AMD EPYC, Intel Xeon)."]}